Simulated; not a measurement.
{"property": "capture of carriers at a defect's level", "host": "β-Ga₂O₃", "formula": "Ga2O3", "space_group": "C2/m", "defect": "Ge on a site of Ga next to N on a site of O", "symbol": "Ge_Ga–N_O", "level": "(+3/+2)", "lies_on": "site 1 of O's 3 kinds (3 Ga at a mean 1.91 Å in the crystal) and site 2 of Ga's 2 kinds (6 O at a mean 2.00 Å in the crystal)", "method": "Every value is calculated by DFT, and not measured, in our plane-wave PAW DFT code. Each is under its method's name: the screened hybrid HSE06; DD-r²SCAN, which is r²SCAN with a share of 1/ε∞ = 0.265 of unscreened exact exchange; the middle-range hybrid HISS; or plain r²SCAN, whose gap is too narrow. The cell has 170 sites, on r²SCAN's lattice, with one mean-value k-point and smooth cutoffs centred on 510 eV (HSE06 and HISS) and 540 eV (DD-r²SCAN and r²SCAN). Each charge's start came from a search of many sites, shapes and spins in r²SCAN and HSE06, on an earlier build. HSE06 relaxed those starts. To find two states that a downhill path joins, one charge's structure is then given the other charge and relaxed. Each method relaxed both states at those spins, and followed each along the line through the minima, with closed shells kept unpolarised. Lower electronic states were searched for at both minima's structures, and not at the other points. The points take a looser SCF tolerance than the default, which moved a test's energy by under 0.2 meV. Where the carrier leaves its orbital on the defect, the difference of the two curves is extended as a straight line. Levels have Kumagai and Oba's correction (Phys. Rev. B 89, 195205), and count from that method's own band edges. The ions beyond the cell are added, as a second vibration that a point charge displaces, to the relaxation energies, Huang–Rhys factors, light, barriers and cross-sections. Cross-sections follow Alkauskas, Yan and Van de Walle (Phys. Rev. B 90, 075202), on each method's anharmonic curves. All take HSE06's electron–phonon coupling with the bands within 26 meV of the edge, uncorrected for the cell's charge, and a point charge's Sommerfeld factor at HSE06's harmonic mean mass. That analysis is by our own code. There is no spin–orbit coupling, dispersion term, vibrational entropy or narrowing of the gap by vibrations.", "lab_check": {"result": "This kind missed most of the marks that were set before it was compared with measurements. Only its levels passed. The figures are HSE06's, mostly for Si, Ge and GaN, and no gate oxide or silicon nitride was checked.", "levels": "Passed in HSE06 and DD-r²SCAN, and missed in the other two. 55 of 57 were found, and missed by 0.13 eV on average (10% of the gap), and by up to 0.67. DD-r²SCAN's missed by 0.13, HISS's by 0.18 and r²SCAN's by 0.28. Differences within a host missed by 0.14 eV, which is 90% of their mean size, though those over 0.2 eV had the right sign in 93% of pairs. The only three in oxides (Ga₂O₃ and ZnO) were all about 0.4 eV too shallow (34 to 71% of their depth). HSE06's gaps of GaN and AlN are 8% too narrow, and the other hybrids' 5 to 16% too wide. Oxides' gaps may be further off.", "relaxation_energies": "Missed. 20 were too large by 0.17 eV on average (53% of the measured mean), as an offset and not a factor, and the other hybrids' were larger still. In GaN about 0.07 eV of that comes from how the measured ones are defined. Changes within a host were good to 28%, and those over 0.1 eV had the right sign in 96% of pairs. Ten phonon energies were 37% too low, largely as they leave out the ions beyond the cell.", "light": "Missed. All 16 energies were too low, by 0.45 eV on average (17%; DD-r²SCAN's missed by 12% and HISS's by 11%) and by up to 1.3 in ZnO, though changes over 0.2 eV within a host all had the right sign. Ten widths in GaN were within 11% on average, but their order was unreliable.", "cross_sections": "Missed badly. 30 of 44 got a value. The 16 that release under three times their relaxation energy were off by a median factor of 10, and by up to 10⁵. The other 14 were off by a median factor of about 6,000, and by up to 10¹⁰ or more, nearly all too low, as were all 7 at attractive centres.", "barriers": "Missed. The cross-sections' own had a value for only 11, which missed by 0.02 eV on average, or as much as their size. Of the 16 classical barriers on the curves, 8 were under 0.1 eV, and the rest were 0.12 to 2.3 eV. So a high barrier or a small cross-section here doesn't show that the real capture is slow."}, "known_error": "A random sample, of 69 levels of 25 defects, was repeated in HSE06 in a cell about twice as large, at one k-point. In gaps over 2 eV the levels moved by 0.3% of the gap on average, the relaxation energies by 1.5% of their mean and the barriers by 5% of theirs. In narrower gaps those were 1.3%, 7% and 27%, the last mostly in a few cases. Cross-sections typically moved under twofold, but at worst by over 10⁵ (in Ge). By the later, fuller set of those repeats, about one in nine distances between the minima, and one in seven Huang–Rhys factors, moved by 10% or more. Searching 26 crossings in all coordinates changed their barriers by about 20% of their mean, and lowered 5 by over 0.1 eV. In a small cell, VASP's HSE06 repeated 172 sums of the two relaxation energies to 0.3% of their mean in the wider gaps, and to 0.5% in the narrower. In one more it ended in another electronic state, and was 55% higher. A barrier that rests on an extended curve is rough. Searching 61 defects again, with three times the random moves, found a lower state at 7 of their 183 stable charges (4%).", "definitions": "Q is the mass-weighted distance along the straight line from the higher charge's minimum (x = 0) to the lower's (x = 1). A charge's relaxation energy is its energy at the other's structure above its own minimum. Its phonon energy is from the cell's curvature along Q about that minimum, and its Huang–Rhys factor counts the phonons in its relaxation. A barrier on the curves is the least classical energy at which the two states meet, with the carrier at its band's edge. Tunnelling or a crossing off the line can make a real activation energy far lower, and a repulsive centre's field adds to it. Marcus's is (released − λ)²/4λ, for the mean relaxation energy λ, where the two are within twofold. A capture is inverted if it releases more than the final charge's relaxation energy. Light's energies are vertical ones, between the level and that band's edge. They're given where they lie in the gap and both charges keep the carrier on the defect, and don't show that it glows. A width is at half height, for a Gaussian. It takes one vibration along the line for all those in the cell, and so is narrower than they would give wherever soft and stiff ones both take part. A cross-section is for direct capture by many phonons alone, into one final structure, and is the coefficient over √(3kT/m), with the density-of-states mass. It leaves out capture through excited or hydrogen-like states, other vibrations, Auger capture and light, so a real one can be far larger. The carrier is taken to be in its band, though many oxides trap holes by themselves. A host's atom between the sites, with an empty site beside it, has sometimes just swung aside by about 1 Å, with its bonds whole. A small v is a vacancy.", "notes_with_values_in_HSE06_unless_they_name_another_method": ["In this host HSE06 traps a hole with no defect, about 0.24 eV from its band's edge. So a defect binds one only by as much as its level is deeper than that.", "Some of these results are doubtful; see the notes after them."], "band_gap_eV": {"HSE06": 4.21, "DD-r²SCAN": 5.54, "HISS": 5.39, "r²SCAN": 3.02}, "level_above_valence_band_eV": {"HSE06": 1.54, "DD-r²SCAN": 2.33, "HISS": 2.26, "r²SCAN": 0.64}, "distance_between_the_minima_u½Å": {"HSE06": 3.92, "DD-r²SCAN": 3.99, "HISS": 4.19, "r²SCAN": 3.66}, "longest_move_of_an_atom_Å": {"HSE06": 0.38, "DD-r²SCAN": 0.4, "HISS": 0.41, "r²SCAN": 0.36}, "part_of_each_relaxation_energy_from_ions_beyond_the_cell_eV": 0.3, "states": [{"charge": 3, "net_spin_μB": 1, "structure_in_HSE06": "One O lies between the sites, with 1 N at 1.33 Å and 2 Ga at 1.97 to 2.50 Å. One Ge lies on a 6-fold site of Ga, with 5 O at 1.87 to 1.98 Å and 1 N at 2.04 Å. One N lies 0.79 Å from a 3-fold site of O, with 1 O at 1.33 Å, 1 Ga at 1.98 Å and 1 Ge at 2.04 Å. A 3-fold site of O is empty, 1.10 Å from the O, 3.69 Å from the Ge and 2.36 Å from the N.", "relaxation_is_a_rough_one_from_an_extended_curve_in": "r²SCAN", "relaxation_energy_eV": {"HSE06": 1.75, "DD-r²SCAN": 1.9, "HISS": 1.97, "r²SCAN": 1.55}, "phonon_energy_meV": {"HSE06": 30, "DD-r²SCAN": 31, "HISS": 30, "r²SCAN": 31}, "Huang_Rhys_factor": {"HSE06": 52.0, "DD-r²SCAN": 55.0, "HISS": 59.0, "r²SCAN": 44.0}}, {"charge": 2, "net_spin_μB": 0, "structure_in_HSE06": "One O lies between the sites, with 1 N at 1.49 Å and 2 Ga at 1.89 to 2.39 Å. One Ge lies on a 6-fold site of Ga, with 5 O at 1.88 to 2.00 Å and 1 N at 1.96 Å. One N lies 0.43 Å from a 3-fold site of O, with 1 O at 1.49 Å, 2 Ga at 1.93 to 2.25 Å and 1 Ge at 1.96 Å. A 3-fold site of O is empty, 1.28 Å from the O, 3.67 Å from the Ge and 2.68 Å from the N.", "relaxation_energy_eV": {"HSE06": 1.61, "DD-r²SCAN": 1.67, "HISS": 1.7, "r²SCAN": 1.53}, "phonon_energy_meV": {"HSE06": 30, "DD-r²SCAN": 30, "HISS": 30, "r²SCAN": 30}, "Huang_Rhys_factor": {"HSE06": 48.0, "DD-r²SCAN": 50.0, "HISS": 51.0, "r²SCAN": 46.0}}], "electron_capture": {"reaction": "Ge_Ga–N_O(+3) + e⁻ → Ge_Ga–N_O(+2)", "centre": "attractive", "energy_released_eV": {"HSE06": 2.66, "DD-r²SCAN": 3.21, "HISS": 3.13, "r²SCAN": 2.38}, "Marcus's_barrier_eV": {"HSE06": 0.14, "DD-r²SCAN": 0.28, "HISS": 0.23, "r²SCAN": 0.11}, "emitted_light_eV": {"HSE06": 1.05, "DD-r²SCAN": 1.53, "HISS": 1.44, "r²SCAN": 0.84}, "its_width_at_0_K_eV": {"HSE06": 0.54, "DD-r²SCAN": 0.55, "HISS": 0.54, "r²SCAN": 0.55}, "absorbed_light_that_frees_the_carrier_eV": {"DD-r²SCAN": 5.1, "HISS": 5.1}, "doubts_on_the_cross_section": "An attractive centre often captures much faster through its hydrogen-like states.", "direct_multiphonon_cross_section_at_300_K_cm²": {"HSE06": 2e-17, "DD-r²SCAN": 4.7e-20, "HISS": 1.7e-19, "r²SCAN": 1.3e-16}, "its_range_among_the_hybrids_in_decades": 2.6, "in_HSE06": {"coupling_eV_per_u½Å": 0.0044, "coupling_taken_at": "Ge_Ga–N_O(+2)", "Sommerfeld_factor_at_300_K": 23.0, "coefficient_at_300_K_cm³_per_s": 4.4e-10, "cross_section_cm²": {"150 K": 9.3e-18, "450 K": 4.4e-17}, "its_activation_energy_near_300_K_eV": 0.05}}, "hole_capture": {"reaction": "Ge_Ga–N_O(+2) + h⁺ → Ge_Ga–N_O(+3)", "centre": "repulsive", "energy_released_eV": {"HSE06": 1.54, "DD-r²SCAN": 2.33, "HISS": 2.26, "r²SCAN": 0.64}, "barrier_on_the_curves_eV": {"HSE06": 0.01, "DD-r²SCAN": 0.03, "HISS": 0.01}, "Marcus's_barrier_eV": {"HSE06": 0.0, "DD-r²SCAN": 0.04, "HISS": 0.02, "r²SCAN": 0.13}, "emitted_light_eV": {"DD-r²SCAN": 0.44, "HISS": 0.29}, "absorbed_light_that_frees_the_carrier_eV": {"HSE06": 3.16, "DD-r²SCAN": 4.01, "HISS": 3.95, "r²SCAN": 2.18}, "doubts_on_the_cross_section": "A point charge overstates the repulsion of so heavy or weakly screened a carrier.", "direct_multiphonon_cross_section_at_300_K_cm²": {"HSE06": 1e-23, "DD-r²SCAN": 6.2e-24, "HISS": 1.1e-23, "r²SCAN": "under 1e-24"}, "its_range_among_the_hybrids_in_decades": 0.2, "in_HSE06": {"coupling_eV_per_u½Å": 0.0094, "coupling_taken_at": "Ge_Ga–N_O(+3)", "Sommerfeld_factor_at_300_K": 2.8e-09, "coefficient_at_300_K_cm³_per_s": 6.3e-17, "cross_section_cm²": {"150 K": "under 1e-24", "450 K": 1.5e-22}, "its_activation_energy_near_300_K_eV": 0.18}}, "agreement_between_methods": {"the_level_lies": {"in the gap's lower half": "HSE06, DD-r²SCAN, HISS and r²SCAN"}, "the_lower_barrier_on_the_curves_is": {"the hole's": "HSE06, DD-r²SCAN and HISS", "neither, within 0.05 eV or both too high": "r²SCAN"}, "the_electron's_capture_is": {"inverted": "HSE06, DD-r²SCAN, HISS and r²SCAN"}, "the_hole's_capture_is": {"not inverted": "HSE06 and r²SCAN", "inverted": "DD-r²SCAN and HISS"}, "range_of_λ_among_the_hybrids_as_percent_of_its_mean": 9}, "atoms_in_HSE06": {"orbital_that_takes_the_carrier": "By Löwdin's projections at x = 0.5 and one k-point, which can make like atoms differ, it has 52% on N1 (mostly p) and 26% on O1 (mostly p), and 1% on the half of the atoms that is furthest from the defect.", "bonds_and_near_distances_that_change_most_Å_from_+3_to_+2": ["Ga5–N1 2.904 → 2.250", "Ga5–O8 1.901 → 2.071", "O1–N1 1.327 → 1.487", "O7–Ga6 2.251 → 2.105", "Ge1–N1 2.040 → 1.956", "Ga1–O1 1.965 → 1.893"], "columns": "atom | place at x = 0, in Å from the defect's middle | move to x = 1, in Å | moments at x = 0 and 1, in μB | Bader charges likewise", "nearest_atoms": ["Ge1 | -1.38 0.47 1.48 | 0.00 -0.05 -0.04 | 0.02 0.00 | 2.52 2.51", "N1 | -0.60 -0.60 -0.07 | -0.15 -0.29 0.20 | 0.57 0.00 | -0.51 -0.93", "O1 | 0.63 -0.22 -0.40 | -0.03 -0.21 0.08 | 0.28 0.00 | -0.77 -0.92", "O2 | -3.19 0.34 1.01 | -0.03 0.01 0.03 | 0.00 0.00 | -1.33 -1.33", "O3 | -1.09 1.91 0.30 | 0.02 -0.03 -0.01 | 0.02 0.00 | -1.32 -1.33", "O4 | -1.60 1.80 2.80 | 0.00 0.00 -0.02 | 0.00 0.00 | -1.34 -1.34", "O5 | 0.42 0.41 2.19 | 0.00 0.00 0.02 | 0.00 0.00 | -1.33 -1.34", "Ga1 | 1.85 0.30 1.05 | -0.06 -0.06 -0.06 | 0.01 0.00 | 1.97 1.97", "Ga2 | -1.54 -1.14 -1.72 | -0.01 0.01 0.12 | 0.02 0.00 | 1.93 1.92", "O6 | -1.59 -1.10 2.67 | 0.01 0.01 0.06 | 0.00 0.00 | -1.33 -1.33", "Ga3 | 1.73 -1.35 -2.33 | -0.07 -0.01 0.09 | 0.00 0.00 | 2.03 2.03", "Ga4 | 1.75 2.03 -2.38 | -0.01 0.01 0.00 | 0.00 0.00 | 2.01 2.01", "Ga5 | -1.43 -2.85 1.56 | 0.14 0.17 -0.20 | 0.01 0.00 | 2.01 2.00", "O7 | 0.43 -2.59 2.01 | 0.08 -0.06 0.07 | 0.01 0.00 | -1.33 -1.34", "O8 | -1.56 -4.23 2.86 | 0.02 0.06 -0.08 | 0.00 0.00 | -1.35 -1.34", "Ga6 | 0.33 -4.24 3.54 | 0.00 0.04 -0.05 | 0.00 0.00 | 2.05 2.05"]}, "curves_in_HSE06": {"columns": "x | Q in u½Å | the cell's energy in eV above its own minimum, of Ge_Ga–N_O(+3) | of Ge_Ga–N_O(+2). Brackets mark a point that the curve leaves out, as one charge's electrons are changing their state there or before it, and a dash one that wasn't obtained.", "points": ["-1.17 | -4.58 | 2.613 | (5.774)", "-0.87 | -3.42 | 1.412 | (4.429)", "-0.58 | -2.29 | 0.613 | 3.251", "-0.30 | -1.16 | 0.152 | 2.191", "0.00 | 0.00 | 0.000 | 1.315", "0.25 | 0.98 | 0.101 | 0.753", "0.50 | 1.96 | 0.390 | 0.346", "0.75 | 2.94 | 0.848 | 0.091", "1.00 | 3.92 | 1.454 | 0.000", "1.32 | 5.15 | (2.324) | 0.182", "1.56 | 6.10 | – | 0.662", "1.76 | 6.91 | – | 1.475", "1.95 | 7.62 | – | 2.689"]}, "host_crystal": {"primitive_cell_Å": ["0.0000 3.0398 0.0000", "-1.3888 0.0000 5.6410", "6.1283 -1.5199 0.0022"], "supercell_matrix": [[-2, -2, -1], [-4, 1, 0], [1, -1, -2]], "nearest_image_Å": 12.6, "means_over_directions_in_r²SCAN": {"optical_permittivity": 3.78, "static_permittivity": 11.0, "mean_longitudinal_optical_phonon_meV": 80}, "masses_of_one_band_and_valley_in_HSE06": {"electron": {"density_of_states": 0.27, "harmonic_mean": 0.27}, "hole": {"density_of_states": 3.7, "harmonic_mean": 3.6}}}, "notes_on_the_results": {"notes_with_values_in_HSE06_unless_they_name_another_method": ["This Ge_Ga–N_O(+2) lies 0.77 eV above the lowest that was found at that charge, which lies on site 1 of Ga's 2 kinds (4 O at a mean 1.84 Å in the crystal) and site 3 of O's 3 kinds (3 Ga at a mean 1.87 Å in the crystal). The level between the two charges' lowest states, which needs a change of site, is at 0.78 eV from the valence band's edge.", "In the search for starts this pair at +3 and +2 lay above its separated parts at every Fermi level, so there it isn't bound, and would last only while they can't move."]}, "run_times": ["HSE06 relaxation and search for lower electronic states in our DFT code, 4 runs (170 atoms): 23 to 48 s each on one H100.", "HSE06 in our DFT code: both charges' relaxations, the points of both curves, and the searches for lower electronic states (170 atoms): 210 s on one H100.", "HSE06 relaxation of the perfect supercell, and band edges in the primitive cell, in our DFT code (170 atoms): 19 s on one H200.", "HSE06 electron–phonon couplings with the band edges in our DFT code (170 atoms): 151 s on one H100.", "DD-r²SCAN in our DFT code: both charges' relaxations, the points of both curves, and the searches for lower electronic states (170 atoms): 346 s on one H100.", "DD-r²SCAN relaxation of the perfect supercell, and band edges in the primitive cell, in our DFT code (170 atoms): 17 s on one H200.", "HISS in our DFT code: both charges' relaxations, the points of both curves, and the searches for lower electronic states (170 atoms): 322 s on one H100.", "HISS relaxation of the perfect supercell, and band edges in the primitive cell, in our DFT code (170 atoms): 51 s on one H200.", "r²SCAN in our DFT code: both charges' relaxations, the points of both curves, and the searches for lower electronic states (170 atoms): 1,024 s on 32 vCPUs (AMD EPYC 9755).", "r²SCAN relaxation of the perfect supercell, and band edges in the primitive cell, in our DFT code (170 atoms): 20 s on 32 vCPUs (AMD EPYC)."]}